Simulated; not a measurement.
{"formula": "ErWO4Cl", "space_group": "C2/m", "property": "band gap", "method": {"name": "HSE06, without phonons or spin–orbit coupling, but for the values that name the coupling", "program": "our DFT code"}, "notes": ["HSE06's band edges were sought on its k-mesh, at points where the ground state's bands lie at or near their edges, and where its own levels pointed to a narrower gap. So a place that symmetry doesn't fix is usually taken from those bands, and is only rough.", "Real 4f levels can lie within the gap, and absorb light below it.", "Coordinates of k are in the reciprocal axes of the conventional cell.", "The remaining notes are on the crystal's structure and ground state.", "Er is calculated as trivalent, with its 4f electrons held in the core, so their moment and levels are left out. Its PAW file is pslibrary's, regenerated with an added f projector that was set by agreement with VASP.", "The ground state's values with spin–orbit coupling are our DFT code's without it, plus the changes that VASP finds in r²SCAN, since our DFT code can't add it with our PAW files that hold 4f electrons in the core."], "values": {"band_gap_eV": 4.45, "gap_type": "indirect", "valence_top_at": "zone-boundary point k = (0.5, 0.5, 0)", "conduction_bottom_at": "zone-boundary point k = (0, 0, 0.5)", "least_direct_gap_eV": 4.84, "least_direct_gap_at": "near k = (0.09, 0, 0.12)", "band_gap_with_spin_orbit_eV": 4.41, "least_direct_gap_with_spin_orbit_eV": 4.78}, "structure": {"cell": {"a": 10.194, "b": 7.182, "c": 6.809, "beta": 107.72}, "sites": [["Er", "4i", 0.2231, 0, 0.1133], ["W", "4i", 0.3632, 0, 0.733], ["O", "4i", 0.2971, 0, 0.463], ["O", "4i", 0.4549, 0, 0.1928], ["O", "8j", 0.2015, 0.3079, 0.156], ["Cl", "4i", 0.0095, 0, 0.7653]], "relaxed_in": "r²SCAN", "starting_structure": "a calculated one from the Materials Project"}, "ground_state": {"method": "r²SCAN", "program": "our DFT code", "energy_above_hull_meV_per_atom": 0, "band_gap_eV": 3.58, "band_gap_with_spin_orbit_eV": 3.53, "magnetic_order_without_4f_moments": "none"}, "notes_on_the_results": {"notes": ["The gap with spin–orbit coupling is HSE06's, less the 0.04 eV that the coupling takes from the gap in VASP's r²SCAN on this structure. That is only an estimate. The least direct gap with it is estimated in the same way. The coupling can't be added in our DFT code, since our PAW files with 4f electrons in the core are only scalar-relativistic."], "on_the_method": {"known_error": "In our tests on 35 oxides of early transition metals to which it gave over 4 eV, HSE06's gap was always wider than the measured one, mostly an edge of absorption, by 1.0 eV on average."}}, "run_times": {"this_property": ["Our DFT code, HSE06 single point with band energies (14 atoms, 3×3×3 k-mesh, bands at 7 k-points): 93 s on 16 vCPUs (AMD EPYC)."]}}